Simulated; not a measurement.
{"formula": "BaRu2As2", "space_group": "I4/mmm", "property": "orbital make-up of the electronic states", "method": {"name": "r²SCAN, with Löwdin's projections of the states", "program": "our DFT code", "known_error": "In our tests on 61 crystals, our DFT code and VASP agreed within 0.05 eV on a centre and 1 point on a share nine times in ten, but another choice of orbitals often changes a share by 10 to 60% of itself, and typically moves a centre by 0.1 eV, or by 0.3 for an early metal's d and 0.7 for a metal's p."}, "notes": ["Our DFT code projects the states on free atoms' orbitals, made orthogonal by Löwdin's method, and our own script averages over energy, so counts and shares are approximate.", "A shell's centre is the mean energy of the middle 80% of its filled states, over all its element's atoms, and its marks are the means around their 10% and 90% points. Its count includes its share of the bonds, so a formally empty shell has one too.", "Energies are from the Fermi level, and states are counted down to −12 eV, or −17 for Ba 5p, As 4s and As 4p. A shell may have gaps between its marks, so its centre is a mean and needn't be a level. Weight in a distant band can pull a mark far out, and the centre too.", "Densities of states are of both spins, and are converged to about 5%, except beside narrow peaks and in dips. Those at the Fermi level are averaged over about 0.1 eV, so beside a steep edge they take in its tail.", "The rest of the states lies in shells that aren't named, such as most elements' outer s, or in no orbital, as between the atoms. Most metals' empty p shells aren't projected on, so their neighbours' counts and shares take in part of that weight.", "The empty d shell of Ba is projected on for the shares, and not for the counts.", "The d shell of Ba is wide enough to take in part of the neighbours' states, so its weight at the Fermi level can be too high.", "These states are calculated without spin–orbit coupling, which would split Ba 5p."], "structure": {"cell": {"a": 4.163, "c": 12.394}, "sites": [["Ba", "2a", 0, 0, 0], ["Ru", "4d", 0, 0.5, 0.25], ["As", "4e", 0, 0, 0.349]], "relaxed_in": "r²SCAN", "starting_structure": "a calculated one from the Materials Project"}, "values": {"filled_shells": {"Ba 5p": {"electrons_per_atom": 6.0, "centre_eV": -14.05, "lower_mark_eV": -14.4, "upper_mark_eV": -13.3}, "Ru 4d": {"electrons_per_atom": 7.6, "centre_eV": -2.42, "lower_mark_eV": -5.0, "upper_mark_eV": -0.7}, "As 4s": {"electrons_per_atom": 1.6, "centre_eV": -11.69, "lower_mark_eV": -12.5, "upper_mark_eV": -7.6}, "As 4p": {"electrons_per_atom": 3.7, "centre_eV": -4.02, "lower_mark_eV": -5.5, "upper_mark_eV": -1.7}}, "states_at_the_fermi_level_per_eV_per_atom": 0.34, "mean_states_per_eV_per_atom_in_ranges_from_the_fermi_level": {"−1.5 to 0 eV": 0.93, "−0.3 to 0 eV": 0.39, "0 to 0.3 eV": 0.29, "0 to 1.5 eV": 0.46}, "shares_at_the_fermi_level_percent": {"Ru 4d": 60, "As 4p": 23, "Ba 5d": 8, "As 4s": 3, "the rest": 6}, "states_at_the_fermi_level_per_eV_per_atom_of_its_element": {"Ba 5d": 0.14, "Ru 4d": 0.51, "As 4s": 0.024, "As 4p": 0.19}}, "ground_state": {"method": "r²SCAN", "program": "our DFT code", "energy_above_hull_meV_per_atom": 0, "magnetic_order": "none"}, "notes_on_the_results": {"notes": ["Within 1.5 eV of the Fermi level the density of states, per eV and atom and averaged over about 0.1 eV, is highest (1.51) at −0.85 eV. It stays above half of that from −1.73 to −0.63 eV. Within 1.5 eV of the Fermi level it is lowest (0.27) at +0.35 eV."]}, "run_times": {"this_property": ["Our DFT code, r²SCAN single point with density of states, 2 runs (5 atoms, 9×9×9 k-mesh, 17×17×17 k-mesh for the density of states): 7 s each on 16 vCPUs (AMD EPYC).", "Of these, the runs added for the analysis of the shells used 1.9 vCPU-minutes.", "Of these, the runs added for the analysis of the Fermi level used 1.9 vCPU-minutes."]}}